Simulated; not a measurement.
{"formula": "RbGaPaBr6", "space_group": "P-31c", "property": "refractive index and optical absorption", "method": {"name": "r²SCAN+rVV10 by independent particles, moved to HSE06's gap, without excitons, local fields, phonons or spin–orbit coupling", "program": "dft", "known_error": "We have no test on magnets, and in our tests on 54 other crystals with direct gaps over 1.2 eV, it missed the refractive index measured below the gap by 3% on average."}, "notes": ["Spin–orbit coupling, which is left out, splits a partly filled f shell, and may change the gap and this spectrum markedly.", "The onsets share the error of HSE06's gap. We have no test on such magnets, and in our tests on four magnetic dioxides of actinides HSE06 missed the measured gap by 0.3 eV on average.", "Coordinates of k are in the reciprocal axes of the conventional cell.", "The remaining notes are on the crystal's structure and ground state.", "Few compounds of Pa have been made, so a missing competing phase is likelier than usual.", "A partly filled 5f shell has several states in r²SCAN, and a calculation can end in one that is up to 0.1 eV per atom above the lowest, with another gap and another ranking of the magnetic orders.", "r²SCAN puts the filled 5f levels of protactinium too high and the empty ones too low, so the real gap may be much wider than r²SCAN's, as it was by 1.5 to 2 eV in our tests of three dioxides.", "With spin–orbit coupling a gap in r²SCAN+rVV10 is usually too narrow, so it needn't be nearer the real one than the gap without.", "r²SCAN+rVV10 can choose the wrong magnetic order, or give one to a crystal that really has none."], "caution": "Some of these results are doubtful; see the notes after them.", "values": {"refractive_index_at_long_wavelengths": 1.76, "electronic_permittivity": 3.09, "refractive_index_at_589_nm": 1.79, "refractive_index_at_589_nm_by_polarisation": {"across c": 1.81, "along c": 1.75}, "birefringence_at_long_wavelengths": 0.05, "birefringence_at_589_nm": 0.057, "abbe_number": 32, "onset_of_direct_absorption_at_1_per_μm_eV": 4.72, "onset_above_band_gap_eV": 1.33, "onset_of_direct_absorption_at_10_per_μm_eV": 4.86, "direct_absorption_at_589_nm_per_μm": 0, "efficiency_of_an_ideal_solar_cell_0.5_μm_thick_by_direct_absorption_percent": 0.1}, "structure": {"cell": {"a": 7.765, "c": 13.444}, "sites": [["Rb", "2b", 0, 0, 0], ["Ga", "2c", "1/3", "2/3", 0.25], ["Pa", "2d", "2/3", "1/3", 0.25], ["Br", "12i", 0.0255, 0.3832, 0.6305]], "relaxed_in": "r²SCAN+rVV10", "starting_structure": "a calculated one from the Alexandria database"}, "ground_state": {"method": "r²SCAN+rVV10", "program": "dft", "energy_above_hull_meV_per_atom": 61, "magnetic_order": "ferromagnetic", "kind_of_order_is_decided_in_this_method": false}, "notes_on_the_results": {"notes": ["Every transition is moved up by 2.11 eV, which makes the least direct gap 3.40 eV, as in HSE06. That is also its band gap.", "The transition across r²SCAN+rVV10's least direct gap, at a point near k = (0.64, −0.32, 0.49), is forbidden or nearly so: its Kane energy 2|p|²/m is under 0.01 eV. The first transition at that point whose mean Kane energy is 1 eV or more lies 2.84 eV higher.", "Direct absorption that is under 1 per μm, but can still matter in a thick piece, begins at the least direct gap of 3.40 eV.", "The polarisations' onsets lie close together: their spread, from where one reaches 1 per μm to where all do, is 0.01 eV.", "Up to 10 eV, the mean ε₂, smoothed by 0.1 eV, has peaks of 0.67 at 4.9 eV, 0.48 at 5.3 eV, 4.0 at 6.6 eV and 6.4 at 8.6 eV.", "The shift exceeds the gap that it corrects, so the strength of the absorption near the edge is uncertain. Where that absorption is strong, the index is uncertain too, even at long wavelengths. In a magnet one shift for all transitions is crude, and those within an ion's own shell, which colour many such crystals, are missing. With Pa, spin–orbit coupling could lower the edge by anything from almost nothing to about 1.2 eV, and no value from this spectrum is corrected for that. If p, d or f levels of Pa form a band edge, spin–orbit coupling mixes them, which can brighten a weak or forbidden transition, though not one that parity forbids. r²SCAN+rVV10 misplaces the f levels of Pa, so the transitions from or to them are unreliable.", "The remaining notes are on the crystal's structure and ground state.", "The ground state's moments on protactinium are the spins alone, without the orbital moments that spin–orbit coupling brings. The real moments on protactinium, and their order, may be quite different, or they may vanish.", "The magnetic order is undecided, since the lowest states are too close to rank with confidence. The spins lie 7.8 Å or more apart and hardly couple, so they would be paramagnetic at all but the lowest temperatures."]}, "run_times": {"this_property": ["HSE06 single point with band energies (18 atoms, 12 k-points, bands at 3 k-points, spin-polarised): 6.4 min on 16 vCPUs (Intel Xeon).", "HSE06 single point with band energies (18 atoms, 12 k-points, bands at 3 k-points, spin-polarised): 3.2 min on 32 vCPUs (Intel Xeon).", "PBEsol+U single point, 2 runs (18 atoms, 2×2×2 k-mesh, spin-polarised): 23 to 24 s each on 4 vCPUs (Intel Xeon).", "PBEsol+U search for the lowest filling of the orbitals (18 atoms, 2×2×2 k-mesh, spin-polarised, light settings): 18 s on 4 vCPUs (Intel Xeon).", "r²SCAN+rVV10 single point with independent-particle optics, 2 runs (18 atoms, 75 k-points, spin-polarised): 70 s (1 k-point for the optics, 56 empty bands) and 16 min (142 empty bands, k·p interpolation between the k-points) on 16 vCPUs (Intel Xeon).", "Together these used 8.0 vCPU-hours."]}}